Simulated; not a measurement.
{"formula": "Nb3Ru4Ga", "space_group": "R-3m", "property": "Bader charges", "method": {"name": "r²SCAN, with Bader's analysis of the density", "program": "our DFT code", "known_error": "In our tests on over 100 crystals, our DFT code's and VASP's mean charges of an element differed by 0.01 e in the median, and by about 0.3 e at most, in perchlorates, where our DFT code's match a calculation with all the electrons."}, "notes": ["Sites are numbered by element in the order of the structure's list, and are given only where an element's atoms differ by 0.05 e or more.", "A Bader charge is not an oxidation state: in a salt it's usually smaller, and in an alloy it also counts how the atoms share the space.", "Our own script averages the atoms' charges, and gives any maximum of the density on a bond between two like atoms of a non-metal or metalloid to those atoms.", "Electrons between the atoms, as in an electride, count as an atom's unless the density has a maximum there."], "caution": "The crystal's structure or ground state is in some doubt; see the notes after the results.", "values": {"mean_charges_e": {"Nb": 1.2, "Ru": -0.97, "Ga": 0.31}, "charges_of_unlike_sites_e": {"Nb1": 1.15, "Nb2": 1.22, "Ru1": -0.9, "Ru2": -1.05}, "mean_basin_volumes_Å3": {"Nb": 12.9, "Ru": 17.6, "Ga": 12.1}}, "structure": {"cell": {"a": 4.384, "c": 21.855}, "sites": [["Nb", "3a", 0, 0, 0], ["Nb", "6c", 0, 0, 0.248], ["Ru", "6c", 0, 0, 0.1259], ["Ru", "6c", 0, 0, 0.378], ["Ga", "3b", 0, 0, 0.5]], "relaxed_in": "r²SCAN", "starting_structure": "a calculated one from the Alexandria database"}, "ground_state": {"method": "r²SCAN", "program": "our DFT code", "energy_above_hull_meV_per_atom": 55, "magnetic_order": "ferromagnetic", "kind_of_order_is_decided_in_this_method": false}, "notes_on_the_results": {"notes": ["The remaining notes are on the crystal's structure and ground state.", "The magnetic order is undecided, since the lowest states are too close to rank with confidence. DFT often gives a metal weak moments that the real one lacks, so this one's may not be real."]}, "run_times": {"this_property": ["Our DFT code, r²SCAN single point with Bader charges (8 atoms, 864 k-points, spin-polarised): 30 s on 16 vCPUs (AMD EPYC)."]}}